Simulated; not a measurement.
{"formula": "Sc3Ag2Au", "space_group": "P4/mmm", "property": "plasma frequency and Fermi velocity", "method": {"name": "r²SCAN", "program": "The DFT code and BoltzTraP2 26.3.1", "known_error": "In our tests on 28 metals, its plasma frequencies missed the measured ones by 13% in the median and were mostly too high, most of all in the magnets Fe and FeSn, at 1.7 and 2.6 times the measured."}, "notes": ["BoltzTraP2 interpolated the bands from 424 irreducible k-points. The sums over the Fermi surface are at 300 K, without spin–orbit coupling. The plasma frequency is Drude's, unscreened. All electrons are taken to have one mean free path λ, which isn't calculated. Correlations that make electrons heavier are left out."], "structure": {"cell": {"a": 3.409, "c": 10.181}, "sites": [["Sc", "1a", 0, 0, 0], ["Sc", "2g", 0, 0, 0.3372], ["Ag", "2h", 0.5, 0.5, 0.1674], ["Au", "1d", 0.5, 0.5, 0.5]], "relaxed_in": "r²SCAN", "starting_structure": "a calculated one from the Alexandria database"}, "values": {"plasma_frequency_eV": 5.24, "rms_fermi_velocity_1e5_m_per_s": 5.72, "resistivity_times_mean_free_path_1e-16_ohm_m2": 10.6, "lowest_plasma_frequency_eV": 4.92, "highest_plasma_frequency_eV": 5.39, "resistivity_times_mean_free_path_along_best_axis_1e-16_ohm_m2": 9.82, "resistivity_times_mean_free_path_along_worst_axis_1e-16_ohm_m2": 12.6}, "ground_state": {"method": "r²SCAN", "program": "dft", "energy_above_hull_meV_per_atom": 34, "magnetic_order": "none"}, "notes_on_the_results": {"notes": ["The plasma frequency is 5.39 eV in the ab plane and 4.92 along c, with a root mean square of 5.24. On their own k-mesh, these sums have 0.63 states per eV and atom at the Fermi level.", "The resistivity times λ is 9.82 × 10⁻¹⁶ Ω m² in the ab plane and 12.6 along c, with a harmonic mean of 10.6."]}, "run_times": {"this_property": ["r²SCAN single point with band energies, 2 runs (6 atoms, 384 k-points): 11 s (bands at 72 k-points) and 14 s (bands at 180 k-points) on 4 vCPUs (AMD EPYC).", "r²SCAN single point with band energies, 3 runs (6 atoms, 384 k-points): from 7 s (bands at 424 k-points) to 8 s (bands at 320 k-points) on 16 vCPUs (AMD EPYC), summing to 23 s.", "BoltzTraP2, band interpolation and Boltzmann transport, 3 runs (6 atoms, 6 bands): from 8 s (72 irreducible k-points) to 10 s (424 irreducible k-points) on 4 vCPUs (AMD EPYC), summing to 27 s.", "Together these used 9.6 vCPU-minutes."]}}